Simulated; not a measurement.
{"formula": "C20H10La2O18", "space_group": "P-1", "property": "band gap under pressure", "method": {"name": "r²SCAN+rVV10, from cells of slightly less and more volume with the shape and atoms relaxed, at 0 K", "program": "dft", "known_error": "In our tests of r²SCAN on nine mostly stiff crystals without moments, the gap's dE/d ln V was on average 1.0 eV from the measured one and its dE/dP 7 meV per GPa, though a soft crystal's error per GPa can be many times that."}, "notes": ["The remaining notes are on the crystal's structure and ground state.", "The gap in r²SCAN+rVV10 is typically 20 to 30% too narrow, by our tests."], "caution": "Some of these results are doubtful; see the notes after them.", "values": {"gap_slope_with_pressure_meV_per_GPa": 28.3, "gap_slope_with_log_volume_eV": -1.1, "least_direct_gap_slope_with_log_volume_eV": -0.93, "hydrostatic_bulk_modulus_GPa": 39.0}, "structure": {"cell": {"a": 6.408, "b": 9.372, "c": 9.532, "alpha": 88.87, "beta": 75.1, "gamma": 76.92}, "sites": [["La", "2i", 0.1446, 0.0592, 0.2793], ["H", "2i", -0.0185, 0.5709, 0.7436], ["H", "2i", 0.2882, 0.0007, 0.7836], ["H", "2i", 0.198, 0.5651, 0.3783], ["H", "2i", 0.2785, 0.0719, 0.6365], ["H", "2i", 0.3127, 0.338, 0.9013], ["C", "2i", 0.1672, 0.6191, 0.8518], ["C", "2i", 0.293, 0.2804, 0.4228], ["C", "2i", 0.3306, 0.5369, 0.4322], ["C", "2i", 0.3379, 0.5593, 0.9295], ["C", "2i", 0.3433, 0.7946, 0.4148], ["C", "2i", 0.391, 0.8188, 0.9724], ["C", "2i", 0.3942, 0.4082, 0.9465], ["C", "2i", 0.4005, 0.3916, 0.4657], ["C", "2i", 0.4278, 0.6456, 0.4651], ["C", "2i", 0.444, 0.6535, 0.9833], ["O", "2i", 0.0853, 0.5206, 0.8014], ["O", "2i", 0.1086, 0.7516, 0.8356], ["O", "2i", 0.1463, 0.3215, 0.3534], ["O", "2i", 0.1477, 0.8648, 0.4789], ["O", "2i", 0.1902, 0.0331, 0.7209], ["O", "2i", 0.2332, 0.8915, 0.068], ["O", "2i", 0.3504, 0.1482, 0.4524], ["O", "2i", 0.4546, 0.8394, 0.3024], ["O", "2i", 0.4853, 0.1272, 0.1291]], "relaxed_in": "r²SCAN+rVV10", "starting_structure": "a measured one from the Crystallography Open Database"}, "ground_state": {"method": "r²SCAN+rVV10", "program": "dft", "energy_above_hull_meV_per_atom": 135, "band_gap_eV": 2.83, "magnetic_order": "none"}, "notes_on_the_results": {"notes": ["With 2% less and more volume (steps of 0.02 in ln V), and the shape and atoms relaxed, the pressure changes by +0.79 and −0.77 GPa, which is a bulk modulus of 39.0 GPa. Each 1% of volume changes a by 0.08%, b by 0.10% and c by 0.78%, and the angles too.", "The r²SCAN+rVV10 gap changes by +21 meV when squeezed and by −23 meV when stretched, so dE/d ln V is −1.10 eV and dE/dP is 28.3 meV per GPa.", "The least direct gap changes by +18 meV when squeezed and by −19 meV when stretched, so its dE/d ln V is −0.93 eV and its dE/dP is 23.7 meV per GPa.", "A slope of under 1 eV in the volume is within the method's error, so even its sign is unsure."]}, "run_times": {"this_property": ["r²SCAN+rVV10 relaxation in a fixed cell, 11 runs (50 atoms, 90 k-points): from 51 s (4 steps) to 1.7 min (7 steps) on 16 vCPUs (AMD EPYC), summing to 14 min.", "r²SCAN+rVV10 single point with band energies, 3 runs (50 atoms, 24 k-points): from 23 s to 27 s (both of those: bands at 81 k-points) on 16 vCPUs (AMD EPYC), summing to 75 s.", "Together these used 4.0 vCPU-hours."]}}